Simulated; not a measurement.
{"formula": "LaBiOS2", "space_group": "P4/nmm", "property": "dielectric response", "method": {"name": "r²SCAN perturbation theory for the field, and r²SCAN+rVV10 finite displacements for the vibrations, at 0 K", "program": "dft", "known_error": "In our tests of r²SCAN on salts of Pb or Bi, without spin–orbit coupling, the electronic permittivity was typically 26% too low where it was over 10 (6 crystals)."}, "notes": ["The indices and the reflectance, at normal incidence, hold well below the gap and above the vibrations, and the polarisability is by Clausius and Mossotti's relation. A single permittivity is a mean over directions, and the single index and the reflectance follow from the mean electronic permittivity. The principal indices are listed lowest first, and the birefringence is their spread.", "Tensors have x along a and y in the plane of a and b, and a Born tensor is that of the atom at its site's listed position, with a row for each direction of the field. An element's sites are numbered in the structure's order.", "The listed frequencies are harmonic, at Γ and transverse, with each degenerate set given once, and a negative one is imaginary. Stability away from Γ wasn't calculated.", "The remaining notes are on the crystal's structure and ground state.", "The ground state's two gaps alone don't show whether spin–orbit coupling has inverted the bands.", "Without spin–orbit coupling, the gap in r²SCAN+rVV10 of a compound of Pb, Bi or Po can be far wider than the real one, as it is in PbTe and Bi₂Te₃.", "With spin–orbit coupling a gap in r²SCAN+rVV10 is usually too narrow, unless the bands are inverted, so it needn't be nearer the real one than the gap without."], "caution": "Some of these results are doubtful; see the notes after them.", "values": {"static_permittivity": null, "electronic_permittivity": 11.7, "ionic_permittivity": null, "refractive_index": 3.42, "principal_refractive_indices": [2.601, 3.759, 3.759], "birefringence": 1.157, "reflectance_below_the_gap": 0.299, "electronic_polarisability_Å3_per_formula_unit": 21.2, "static_permittivity_tensor": null, "electronic_permittivity_tensor": [[14.1, 0, 0], [0, 14.1, 0], [0, 0, 6.77]], "born_charges_e": [{"site": "La", "mean": 4.5, "tensor": [[4.36, 0, 0], [0, 4.36, 0], [0, 0, 4.78]]}, {"site": "Bi", "mean": 5.68, "tensor": [[6.74, 0, 0], [0, 6.74, 0], [0, 0, 3.56]]}, {"site": "O", "mean": -3.2, "tensor": [[-2.98, 0, 0], [0, -2.98, 0], [0, 0, -3.64]]}, {"site": "S1", "mean": -4.99, "tensor": [[-6.69, 0, 0], [0, -6.69, 0], [0, 0, -1.58]]}, {"site": "S2", "mean": -2.0, "tensor": [[-1.43, 0, 0], [0, -1.43, 0], [0, 0, -3.13]]}], "infrared_active_frequencies_cm-1": [-74, 40, 70, 137, 159, 306, 313, 505], "permittivity_that_each_adds": null, "other_optical_frequencies_cm-1": [-68, 35, 70, 109, 129, 164, 194, 313, 365, 445], "highest_polar_longitudinal_frequency_cm-1": 549}, "structure": {"origin_choice": 2, "cell": {"a": 4.031, "c": 13.976}, "sites": [["La", "2c", 0.25, 0.25, 0.0895], ["Bi", "2c", 0.25, 0.25, 0.6303], ["O", "2a", 0.75, 0.25, 0], ["S", "2c", 0.25, 0.25, 0.3902], ["S", "2c", 0.25, 0.25, 0.8084]], "relaxed_in": "r²SCAN+rVV10", "starting_structure": "a calculated one from the Materials Project"}, "ground_state": {"method": "r²SCAN+rVV10", "program": "dft", "energy_above_hull_meV_per_atom": 0, "magnetic_order": "none"}, "notes_on_the_results": {"notes": ["The static permittivity is too unsure to count as a result. A vibration at Γ is imaginary, at 74i cm⁻¹, so in r²SCAN+rVV10 the crystal would distort, unless zero-point motion or heat holds it. The ions' response holds only at a minimum. Moving the atoms along the vibration at 74i cm⁻¹ would lower the space group to Aem2 or Pmn2_1, or further, depending on how its components are combined. From the electrons and the real vibrations alone, the static permittivity would be 21.3 in the plane of a and b and 20.0 along c, with a mean of 20.9.", "The lowest optical vibration's kinetic energy is 85% S and 15% Bi, and the highest one's 83% O.", "By site, the lowest vibration's kinetic energy is 84% S1 and 15% Bi.", "Spin–orbit coupling more than halves the gap in r²SCAN+rVV10, so these values, which leave it out, may be far off.", "With so narrow a gap the electronic permittivity can be far off.", "The structure's symmetry forbids piezoelectricity.", "The remaining notes are on the crystal's structure and ground state.", "Learned potentials relaxed some other structures of this formula and put them higher, and DFT didn't calculate them, so one may still be lower."]}, "run_times": {"this_property": ["r²SCAN+rVV10 finite-difference Γ-point phonons with their ground state (10 atoms, 128 k-points): 1.8 min on 16 vCPUs (AMD EPYC).", "r²SCAN DFPT permittivity and Born charges with their ground state (10 atoms, 128 k-points, 672-point k-mesh for the field's response in a reduced basis): 2.9 min on 16 vCPUs (AMD EPYC).", "Together these used 74 vCPU-minutes."]}}